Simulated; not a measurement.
{"material": "amorphous SiO₂/largely crystalline HfO₂ with an oxide layer of 75% Ti and 25% Lu", "family": "dipole layers between amorphous silica and largely crystalline hafnia", "design": {"dopant": "Ti", "codopant": "Lu", "share": 25}, "added_cations_1e14_per_cm2": {"Lu": 1.81, "Ti": 5.44}, "method": "Learned potentials made this structure. NEP89 quenched the two films, and PET-MAD relaxed them, and then, with every mass set to 25 u, melted the middle of the stack at 5000 K, held it at 3200 K for 4.5 ps, cooled it to 1400 K in 9 ps and then to 100 K, and relaxed it. r²SCAN at 500 eV (PAW, Γ point, dipole correction) then relaxed it for up to 12 steps, towards 0.12 eV/Å. Atoms tagged 0 stayed where the potentials put them, and those tagged 2 moved as one body. The undoped stacks' and crystalline oxides' values were calculated beforehand in the DFT code, with the same PAW files. A threshold shift is the vacuum step of a blank, which is the same stack with a layer of HfO₂, less this stack's.", "check_against_measurements": "This method missed its check: for six elements, differences between mean shifts were 0.32 V off, where 0.25 was allowed and predicting no change gives 0.44. That supports a large change's direction, and not its size. The other quantities are unchecked. No measured shift was compared for Lu. Measured with Ti alone, in other stacks: about +0.25 V for 1 nm of its oxide (Maeng et al., Applied Physics Letters 96, 082905, 2010).", "limits": "There is no silicon channel, gate metal or fixed charge, and the layer was put at the interface by hand. The potentials have no explicit long-range electrostatics. PET-MAD's energies favour large dipoles more than r²SCAN's do, so it probably exaggerates differences between layers. The slab's free faces can set its gap. The melt's height is fixed by an assumed volume for each oxide, which the added thickness mostly repeats.", "note": "This is one small glass. Its step scatters from glass to glass by 0.6 to 1.2 V, depending on the layer, so only the mean of many is a prediction. A state's shares are as the DFT code divides it among the atoms, and another division would give other shares.", "zero_of_the_shifts": "The blank only adds HfO₂ to HfO₂, which should shift nothing, yet its vacuum step lies 0.26 ± 0.05 V from that of the stack with no layer, for an unknown cause. So the zero of these shifts is unsure by about that much, and those from the blank were mostly more negative than the measured ones. This layer's mean shift is negative from the blank and positive from the stack with no layer, so the calculation doesn't show which way it moves a threshold.", "threshold_shift_of_all_cells_V": {"mean": -0.099, "standard_error": 0.064, "cells": 126, "mean_from_the_stack_with_no_layer": 0.167}, "r2SCAN": {"vacuum_step_hafnia_less_silica_eV": -1.702, "slab_gap_eV": 3.221, "highest_filled_state_shares": {"O": 0.93, "Si": 0.0, "Hf": 0.04, "Ti": 0.01, "Lu": 0.02}, "lowest_empty_state_shares": {"O": 0.26, "Si": 0.0, "Hf": 0.06, "Ti": 0.67, "Lu": 0.0}, "threshold_shift_V": 0.287, "largest_force_left_eV_per_angstrom": 0.103, "dopants": {"Lu": {"effective_coordination_number": 4.94, "oxygen_bond_angstrom": 2.216, "share_of_its_oxygens_on_Si": 0.1, "share_of_its_oxygens_on_Hf": 0.6}, "Ti": {"effective_coordination_number": 4.12, "oxygen_bond_angstrom": 1.849, "share_of_its_oxygens_on_Si": 0.33, "share_of_its_oxygens_on_Hf": 0.38}}, "Si_O_Si_bridges": 43, "oxygens_on_one_Si": 10, "O_O_bonds": 0}, "structure_from_the_learned_potentials": {"cell_angstrom": [10.5, 10.5, 29.0], "elements": "O O O O O Si Si O Si Si Si O Si Si O O O Si O Si Si O O Si Si Si O O O O O Si O O O O O O O O Si O O O Si O O O O O O O O Si O O O Si Si O Si Si Si O Si O Si O O O O O Hf O O O Hf O Hf O O O O O O O Hf O O O Hf Hf O O O O Hf O O O O O O Hf Hf O Hf O Hf O O Hf O O Hf Hf O O Hf O Hf O Hf O Hf O Hf O O Hf O Hf O O Hf O O O O O O O Hf Hf Ti Lu O O O Ti O O Ti O O Ti O O O O Lu O Ti Ti O O O", "tags": "10101100000011110010110100110001001100111010000101011100101101001011011021122222121211221221222121211111111222211122211221121112221212122121121111111111111111111111111", "positions_angstrom": [[9.689, 7.476, 10.363], [6.463, 9.793, 5.327], [8.293, 6.33, 12.203], [7.145, 3.904, 5.708], [6.715, 4.269, 12.069], [9.372, 0.815, 9.107], [5.062, 9.721, 6.165], [4.737, 3.018, 6.251], [2.286, 0.317, 6.245], [1.471, 7.931, 7.514], [6.609, 5.971, 8.6], [3.157, 4.156, 7.981], [1.867, 5.368, 12.197], [9.545, 6.1, 11.208], [1.323, 8.164, 9.09], [4.845, 4.18, 13.862], [5.326, 6.929, 8.226], [5.747, 4.28, 6.443], [0.308, 5.788, 12.113], [3.699, 2.698, 7.441], [0.283, 8.659, 10.212], [4.549, 3.12, 11.252], [3.79, 0.089, 5.609], [5.462, 3.391, 12.557], [8.681, 3.822, 6.276], [6.807, 9.943, 8.594], [10.035, 10.057, 9.884], [3.867, 8.637, 11.301], [4.597, 8.189, 6.055], [6.177, 4.528, 7.994], [0.676, 4.201, 8.62], [3.964, 2.03, 10.189], [8.748, 3.639, 7.896], [8.982, 10.395, 5.388], [2.05, 4.322, 13.396], [6.666, 6.07, 10.185], [1.889, 9.407, 6.956], [8.011, 6.479, 7.88], [9.738, 2.23, 9.82], [7.738, 0.685, 9.107], [2.141, 4.029, 9.322], [4.516, 2.015, 8.66], [6.801, 0.452, 17.912], [9.978, 0.842, 7.604], [9.97, 1.032, 5.988], [5.452, 10.163, 7.704], [8.366, 7.775, 5.565], [2.414, 2.525, 9.958], [2.732, 6.909, 7.262], [1.174, 8.795, 11.54], [0.962, 0.732, 5.381], [2.548, 9.201, 13.622], [4.309, 0.584, 10.798], [2.568, 8.35, 12.236], [9.45, 2.54, 5.629], [2.49, 1.681, 7.118], [5.728, 6.631, 12.676], [7.912, 9.303, 5.906], [5.081, 9.68, 11.109], [6.176, 9.29, 9.957], [9.066, 6.73, 6.62], [6.823, 5.856, 11.765], [4.341, 6.862, 6.916], [4.889, 5.607, 6.011], [4.135, 0.339, 16.282], [9.337, 5.275, 5.938], [9.719, 3.723, 9.173], [5.654, 0.471, 15.578], [0.046, 7.358, 6.95], [2.292, 5.001, 10.621], [9.229, 4.828, 10.239], [7.828, 9.237, 7.54], [9.653, 9.381, 22.133], [9.295, 5.924, 19.732], [3.955, 4.334, 17.89], [0.266, 0.632, 21.853], [6.984, 7.631, 23.224], [5.833, 2.381, 23.663], [4.394, 2.379, 22.144], [3.025, 9.373, 23.606], [9.547, 9.447, 19.984], [0.581, 5.882, 23.669], [8.236, 2.127, 16.169], [5.834, 5.885, 23.663], [1.374, 5.855, 16.122], [1.292, 0.594, 17.942], [6.985, 4.132, 23.229], [3.024, 5.876, 23.617], [4.119, 0.738, 17.883], [0.266, 4.13, 21.856], [9.65, 2.382, 22.136], [2.592, 7.415, 19.595], [2.988, 0.63, 21.658], [5.513, 4.129, 21.847], [3.025, 2.372, 23.622], [3.705, 7.231, 17.921], [9.652, 5.882, 22.132], [6.917, 9.562, 19.922], [0.581, 2.379, 23.673], [1.544, 5.714, 19.675], [9.493, 2.274, 19.872], [6.933, 2.164, 19.782], [4.198, 9.675, 20.026], [5.505, 0.663, 19.464], [0.212, 2.349, 18.096], [9.32, 0.408, 17.676], [0.115, 5.671, 17.955], [5.515, 7.628, 21.838], [4.396, 5.878, 22.143], [2.991, 7.617, 21.657], [8.272, 2.385, 23.601], [7.813, 7.67, 19.583], [7.817, 9.067, 15.785], [4.094, 5.85, 20.046], [1.733, 7.627, 23.242], [1.732, 4.126, 23.249], [8.241, 4.131, 21.644], [6.716, 4.378, 17.811], [5.294, 5.774, 18.36], [8.241, 0.636, 21.644], [6.982, 0.632, 23.226], [9.288, 3.962, 17.951], [2.604, 0.588, 19.525], [8.272, 9.382, 23.594], [2.785, 4.061, 19.461], [9.146, 6.085, 16.474], [8.336, 0.571, 19.515], [2.989, 4.119, 21.665], [0.582, 9.379, 23.67], [4.398, 9.378, 22.135], [6.745, 5.853, 19.875], [1.734, 0.627, 23.244], [0.481, 0.771, 14.127], [0.269, 7.632, 21.848], [7.88, 4.098, 19.477], [5.833, 9.381, 23.656], [8.273, 5.885, 23.596], [1.62, 2.363, 19.684], [8.243, 7.629, 21.641], [8.121, 0.608, 14.278], [6.562, 7.393, 17.854], [5.511, 0.631, 21.842], [0.205, 9.334, 18.127], [2.504, 7.564, 16.299], [1.774, 10.338, 14.858], [2.044, 3.964, 15.463], [3.572, 9.348, 16.093], [0.382, 2.631, 15.992], [4.166, 2.167, 20.03], [9.576, 2.018, 14.728], [6.725, 6.054, 15.416], [3.026, 1.24, 15.46], [7.822, 7.437, 16.5], [0.974, 9.118, 16.07], [1.357, 4.008, 17.865], [6.41, 0.43, 13.808], [1.142, 7.514, 18.019], [2.64, 6.764, 12.548], [8.983, 8.083, 17.955], [5.903, 9.775, 12.512], [8.034, 4.309, 16.028], [3.86, 6.536, 15.192], [5.249, 5.937, 14.3], [7.722, 0.368, 16.397], [5.971, 1.98, 13.121], [1.657, 9.282, 19.66], [9.072, 3.554, 14.176]]}, "structure_after_r2SCAN": {"cell_angstrom": [10.5, 10.5, 29.0], "elements": "O O O O O Si Si O Si Si Si O Si Si O O O Si O Si Si O O Si Si Si O O O O O Si O O O O O O O O Si O O O Si O O O O O O O O Si O O O Si Si O Si Si Si O Si O Si O O O O O Hf O O O Hf O Hf O O O O O O O Hf O O O Hf Hf O O O O Hf O O O O O O Hf Hf O Hf O Hf O O Hf O O Hf Hf O O Hf O Hf O Hf O Hf O Hf O O Hf O Hf O O Hf O O O O O O O Hf Hf Ti Lu O O O Ti O O Ti O O Ti O O O O Lu O Ti Ti O O O", "tags": "10101100000011110010110100110001001100111010000101011100101101001011011021122222121211221221222121211111111222211122211221121112221212122121121111111111111111111111111", "positions_angstrom": [[9.738, 7.441, 10.402], [6.463, 9.793, 5.327], [8.348, 6.271, 12.208], [7.145, 3.904, 5.708], [6.742, 4.237, 12.089], [9.376, 0.799, 9.109], [5.062, 9.721, 6.165], [4.737, 3.018, 6.251], [2.286, 0.317, 6.245], [1.471, 7.931, 7.514], [6.609, 5.971, 8.6], [3.157, 4.156, 7.981], [1.937, 5.31, 12.128], [9.603, 6.048, 11.215], [1.324, 8.17, 9.087], [4.919, 3.935, 13.883], [5.326, 6.929, 8.226], [5.747, 4.28, 6.443], [0.362, 5.68, 12.104], [3.699, 2.698, 7.441], [0.299, 8.647, 10.227], [4.571, 3.052, 11.244], [3.79, 0.089, 5.609], [5.534, 3.257, 12.514], [8.681, 3.822, 6.276], [6.807, 9.943, 8.594], [10.032, 10.036, 9.891], [3.883, 8.514, 11.092], [4.597, 8.189, 6.055], [6.177, 4.528, 7.994], [0.676, 4.201, 8.62], [3.953, 1.983, 10.18], [8.748, 3.639, 7.896], [8.982, 10.395, 5.388], [2.222, 4.192, 13.225], [6.705, 6.045, 10.175], [1.889, 9.407, 6.956], [8.011, 6.479, 7.88], [9.752, 2.214, 9.822], [7.739, 0.683, 9.113], [2.147, 4.013, 9.299], [4.516, 2.015, 8.66], [7.181, 0.268, 17.636], [9.978, 0.842, 7.604], [9.97, 1.032, 5.988], [5.452, 10.163, 7.704], [8.366, 7.775, 5.565], [2.412, 2.511, 9.954], [2.732, 6.909, 7.262], [1.221, 8.777, 11.539], [0.962, 0.732, 5.381], [2.849, 9.144, 13.473], [4.283, 0.516, 10.758], [2.649, 8.275, 12.119], [9.45, 2.54, 5.629], [2.49, 1.681, 7.118], [5.779, 6.572, 12.633], [7.912, 9.303, 5.906], [5.066, 9.605, 11.029], [6.207, 9.242, 9.923], [9.066, 6.73, 6.62], [6.887, 5.812, 11.735], [4.341, 6.862, 6.916], [4.889, 5.607, 6.011], [4.434, 0.206, 16.044], [9.337, 5.275, 5.938], [9.725, 3.704, 9.168], [5.947, 0.312, 15.349], [0.046, 7.358, 6.95], [2.35, 5.023, 10.547], [9.232, 4.802, 10.236], [7.828, 9.237, 7.54], [10.059, 9.183, 21.843], [9.675, 5.747, 19.446], [4.342, 4.166, 17.556], [0.672, 0.433, 21.564], [7.39, 7.432, 22.934], [6.239, 2.183, 23.373], [4.8, 2.181, 21.854], [3.431, 9.174, 23.316], [9.946, 9.266, 19.708], [0.987, 5.683, 23.379], [8.594, 1.944, 15.896], [6.24, 5.686, 23.373], [1.765, 5.649, 15.909], [1.671, 0.382, 17.653], [7.391, 3.933, 22.939], [3.43, 5.678, 23.327], [4.473, 0.611, 17.632], [0.672, 3.931, 21.567], [10.056, 2.183, 21.846], [2.95, 7.194, 19.328], [3.394, 0.431, 21.368], [5.92, 3.931, 21.558], [3.431, 2.173, 23.332], [4.053, 7.067, 17.673], [10.058, 5.683, 21.842], [7.312, 9.368, 19.649], [0.987, 2.18, 23.383], [1.934, 5.463, 19.368], [9.896, 2.06, 19.591], [7.334, 1.981, 19.514], [4.598, 9.496, 19.739], [5.89, 0.486, 19.174], [0.594, 2.134, 17.813], [9.69, 0.219, 17.376], [0.544, 5.429, 17.663], [5.921, 7.429, 21.548], [4.802, 5.679, 21.853], [3.397, 7.419, 21.368], [8.678, 2.187, 23.311], [8.184, 7.471, 19.306], [8.157, 8.887, 15.483], [4.481, 5.635, 19.753], [2.139, 7.428, 22.953], [2.138, 3.928, 22.959], [8.647, 3.933, 21.354], [7.107, 4.186, 17.551], [5.679, 5.597, 18.07], [8.647, 0.437, 21.354], [7.388, 0.434, 22.937], [9.69, 3.76, 17.682], [2.98, 0.376, 19.251], [8.678, 9.184, 23.304], [3.21, 3.824, 19.159], [9.53, 5.92, 16.231], [8.718, 0.375, 19.235], [3.395, 3.921, 21.375], [0.988, 9.181, 23.38], [4.804, 9.179, 21.845], [7.112, 5.658, 19.606], [2.14, 0.429, 22.955], [0.759, 0.58, 13.86], [0.675, 7.434, 21.559], [8.266, 3.91, 19.203], [6.24, 9.183, 23.367], [8.679, 5.687, 23.306], [2.01, 2.152, 19.407], [8.649, 7.431, 21.352], [8.384, 0.446, 13.992], [6.927, 7.213, 17.583], [5.918, 0.433, 21.552], [0.567, 9.138, 17.871], [2.805, 7.414, 16.075], [2.031, 10.225, 14.695], [2.504, 3.728, 15.249], [3.834, 9.228, 15.922], [0.708, 2.451, 15.705], [4.561, 2.006, 19.749], [9.884, 1.858, 14.427], [7.059, 5.828, 15.23], [3.337, 1.132, 15.235], [8.202, 7.268, 16.236], [1.244, 8.914, 15.82], [1.787, 3.747, 17.562], [6.643, 0.296, 13.593], [1.473, 7.314, 17.781], [2.668, 6.713, 12.519], [9.309, 7.953, 17.677], [5.887, 9.638, 12.433], [8.434, 4.136, 15.788], [4.213, 6.409, 15.059], [5.529, 5.704, 14.207], [8.102, 0.172, 16.12], [6.173, 1.848, 12.919], [2.05, 9.075, 19.386], [9.369, 3.39, 13.878]]}, "run_times": ["melt and quench of 2 cells with the learned potential PET-MAD, 64 runs (167 atoms): 2,076 to 5,847 s each on 4 vCPUs (AMD EPYC, Intel Xeon).", "r²SCAN relaxation, 128 runs (167 atoms): 122 to 1,165 s each on 16 vCPUs (AMD EPYC, Intel Xeon).", "HSE06 single point, 4 runs (167 atoms): 754 to 1,381 s each on 16 vCPUs (Intel Xeon)."]}